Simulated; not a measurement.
{"formula": "Cu6FeGeSe8", "space_group": "F-43m", "property": "plasma frequency and Fermi velocity", "method": {"name": "r²SCAN", "program": "The DFT code and BoltzTraP2 26.3.1", "known_error": "In our tests on 28 metals, its plasma frequencies missed the measured ones by 13% in the median and were mostly too high, most of all in the magnets Fe and FeSn, at 1.7 and 2.6 times the measured."}, "notes": ["BoltzTraP2 interpolated the bands from 72 irreducible k-points. The sums over the Fermi surface are at 300 K, without spin–orbit coupling. The plasma frequency is Drude's, unscreened. All electrons are taken to have one mean free path λ, which isn't calculated. Correlations that make electrons heavier are left out.", "These are the figures of the magnetic order that is given, and can change much with that order.", "The remaining notes are on the crystal's structure and ground state.", "Without a U, r²SCAN can turn an insulating sulfide or selenide with moments into a metal, as r²SCAN did GaV₄S₈ in our tests, though most such metals had no gap in HSE06 either.", "r²SCAN can give a metal moments that are too large, or that the real one lacks, and can choose the wrong order."], "values": {"plasma_frequency_eV": 2.37, "rms_fermi_velocity_1e5_m_per_s": 2.49, "resistivity_times_mean_free_path_1e-16_ohm_m2": 29.0, "spin_polarisation_of_current_percent": 88}, "structure": {"cell": {"a": 11.012}, "sites": [["Cu", "24f", 0.2462, 0, 0], ["Fe", "4c", 0.25, 0.25, 0.25], ["Ge", "4d", 0.75, 0.75, 0.75], ["Se", "16e", 0.126, 0.126, 0.126], ["Se", "16e", 0.6237, 0.6237, 0.6237]], "relaxed_in": "r²SCAN", "starting_structure": "a calculated one, made by putting other elements into a structure from the Materials Project or the Crystallography Open Database and relaxing it with the learned potential PET-OMat"}, "ground_state": {"method": "r²SCAN", "program": "dft", "energy_above_hull_meV_per_atom": 18, "magnetic_order": "ferromagnetic"}, "notes_on_the_results": {"notes": ["The mean plasma frequency is 2.30 eV for the majority spin and 0.57 eV for the minority spin, which add in squares. In these sums the two spins have 0.34 and 0.38 states per eV and atom, with root-mean-square velocities of 3.53 and 0.82 × 10⁵ m/s. With one relaxation time, the current's spin polarisation is 88%, in favour of the majority spin."]}, "run_times": {"this_property": ["r²SCAN single point with band energies, 5 runs (16 atoms, 1,024 k-points, spin-polarised): from 54 s (bands at 16 k-points) to 4.3 min (bands at 320 k-points) on 16 vCPUs (Intel Xeon), summing to 12 min.", "BoltzTraP2, band interpolation and Boltzmann transport, 3 runs (16 atoms, 15 bands): from 5 s (35 irreducible k-points) to 6 s (72 irreducible k-points) on 4 vCPUs (Intel Xeon), summing to 17 s.", "Together these used 3.1 vCPU-hours."]}}